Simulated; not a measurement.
{"formula": "BaPd4In4", "space_group": "I4/m", "property": "relaxed structure and formation energy", "method": {"name": "r²SCAN", "program": "dft", "known_error": "On alloys and other crystals with few anions or none in our tests, it missed measured formation enthalpies by 0.05 eV per atom and volumes by 1.5% on average. Its competing phases and elements may have used any of our builds. Put on one zero, their energies agreed within 0.13 meV per atom in nine of ten, but about one magnetic run in fifty ended in another state."}, "notes": ["A learned potential took the relaxation's first steps, and DFT finished it. No distortion of lower symmetry was looked for, except any that an order of spins or orbitals brings, so the crystal may be unstable against one.", "The hull is built from a list of measured and predicted phases of these elements, in the same method. Most of those were relaxed by a learned potential and then loosely by DFT, which in a few left the potential's cell as it was.", "In our tests the cohesive energies of 22 transition metals missed by 0.4 eV per atom on average, and a compound carries its elements' errors in proportion.", "The states at the Fermi level are averaged over about 0.1 eV.", "The formation energy is relative to bcc Ba, fcc Pd (ferromagnetic in r²SCAN, unlike the real metal; the moments lower that metal by about 10 meV per Pd atom) and tetragonal In.", "Our list of phases has no other structure of this formula, so none was compared."], "values": {"formation_energy_eV_per_atom": -0.548, "energy_above_hull_meV_per_atom": 101, "cohesive_energy_eV_per_atom": 3.66, "band_gap_eV": 0.0, "states_at_fermi_level_per_eV_per_atom": 0.4, "unenhanced_sommerfeld_coefficient_mJ_per_K2_per_mol_of_atoms": 0.94, "density_g_per_cm3": 7.84, "volume_Å3_per_atom": 24.07, "magnetic_order": "none", "dimensions_of_bonding": 3, "is_polar": false, "nearest_neighbours_Å": {"Pd–In": 2.66, "Ba–Pd": 3.39}, "neighbours": {"Ba": "12 Pd (4 at 3.39 and 8 at 4.23 Å) and 4 In at 3.83 Å", "Pd": "5 In (3 at 2.66, 1 at 2.75 and 1 at 2.93 Å), 2 Pd at 3.07 Å and 3 Ba (1 at 3.39 and 2 at 4.23 Å) [4 more Pd at 4.23 Å]", "In": "5 Pd (3 at 2.66, 1 at 2.75 and 1 at 2.93 Å), 5 In (1 at 3.03 and 4 at 3.30 Å) and 1 Ba at 3.83 Å"}, "lowest_mixture_of_other_formulas": [{"formula": "BaPd3In2", "space_group": "P6mm", "share_of_atoms": 0.556, "formation_energy_eV_per_atom": -0.707, "structure_is_from": "our own calculations"}, {"formula": "Pd2In3", "space_group": "P-3m1", "share_of_atoms": 0.37, "formation_energy_eV_per_atom": -0.556, "structure_is_from": "the Materials Project"}, {"formula": "BaPdIn2", "space_group": "Cmcm", "share_of_atoms": 0.074, "formation_energy_eV_per_atom": -0.685, "structure_is_from": "the Materials Project"}], "energy_above_that_mixture_meV_per_atom": 101}, "structure": {"cell": {"a": 9.294, "c": 5.016}, "sites": [["Ba", "2a", 0, 0, 0], ["Pd", "8h", 0.1823, 0.3165, 0], ["In", "8h", 0.1235, 0.6067, 0]], "relaxed_in": "r²SCAN", "before_relaxation": {"source": "a calculated one from the Alexandria database", "space_group": "P4_2/n", "origin_choice": 2, "cell": {"a": 9.314, "c": 5.157}, "sites": [["Ba", "2a", 0.25, 0.25, 0.25], ["Pd", "8g", 0.068, 0.5695, 0.7365], ["In", "8g", 0.1268, 0.6403, 0.236]]}}, "notes_on_the_results": {"notes": ["The crystal's relaxation began in space group P4_2/n with 18 atoms in the primitive cell, and ended within 0.03 Å of the higher symmetry of space group I4/m.", "No lower state came from starting with parallel spins."]}, "run_times": {"relaxation_and_ground_state": ["The learned potential PET-MAD, first guess at the structure, which DFT may not use (18 atoms): 9 s on 4 vCPUs (AMD EPYC).", "r²SCAN single point, 7 runs: from 9 s (9 atoms, 160 k-points, light settings) to 28 s (18 atoms, 24 k-points, spin-polarised) on 4 vCPUs (Intel Xeon), summing to 2.2 min.", "r²SCAN single point, 2 runs (18 atoms, 72 k-points, spin-polarised, light settings): 14 s each on 16 vCPUs (Intel Xeon).", "r²SCAN relaxation, 3 runs: from 8 s (9 atoms, 160 k-points, 3 steps) to 34 s (18 atoms, 80 k-points, 6 steps) on 16 vCPUs (Intel Xeon), summing to 75 s.", "r²SCAN single point with band energies (9 atoms, 256 k-points, bands at 166 k-points): 24 s on 16 vCPUs (Intel Xeon).", "Together these used 43 vCPU-minutes."]}}